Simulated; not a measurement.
{"material": "amorphous C₃₄Si₂₉H₁₉N₁₈ at 2.584 g/cm³", "nominal_atomic_percent": {"C": 34.0, "H": 19.0, "N": 18.0, "Si": 29.0}, "how_its_cells_were_made": "Learned potentials (NEPs) cooled 6 melts of about 114 atoms (starting temperature 4000 K) at 8.7 to 35 K/ps, at the stated density. Of several coolings of each, the amorphous one of lowest energy was annealed by the learned potential PET-MAD. The amorphous ones were 6 from NEP89. VASP, in r²SCAN+rVV10 without spin, then relaxed each glass's atoms at 0 K. Springs hindered gas molecules from forming while it was hot. The density is an input. So fast a quench leaves far more dangling bonds than a real film has, and the composition may really crystallise or unmix.", "cell": "Number 4 of 6. One cell's values scatter about the glass's.", "atoms_in_the_cell": {"C": 39, "H": 21, "N": 21, "Si": 33}, "structure": {"method": "A learned potential's quench, last relaxed in r²SCAN+rVV10 by our DFT code.", "cubic_cell_side_angstrom": 10.32, "positions_angstrom": {"C": [[7.7, 9.0, 7.62], [0.84, 1.07, 9.04], [4.86, 0.04, 7.08], [8.73, 0.57, 3.41], [0.09, 10.29, 9.72], [6.94, 1.52, 6.3], [6.76, 1.81, 2.2], [3.74, 9.06, 9.72], [9.35, 8.17, 1.1], [3.14, 8.23, 8.84], [10.03, 9.02, 5.21], [3.38, 4.53, 1.62], [2.44, 4.32, 8.88], [9.06, 10.15, 9.91], [0.9, 8.78, 5.98], [2.9, 8.27, 7.33], [3.38, 1.65, 9.58], [7.64, 1.46, 3.41], [7.66, 1.87, 7.7], [1.57, 1.84, 0.9], [0.89, 8.2, 4.65], [6.1, 0.83, 9.68], [2.55, 3.37, 3.67], [8.6, 9.23, 0.59], [6.34, 9.16, 4.55], [7.87, 2.63, 1.44], [1.95, 1.52, 9.98], [3.74, 2.75, 6.77], [2.14, 5.53, 8.04], [1.66, 9.16, 7.01], [5.48, 8.11, 5.39], [4.49, 1.42, 4.34], [7.32, 9.34, 1.33], [3.64, 3.59, 2.66], [9.33, 5.45, 0.93], [3.81, 7.13, 2.26], [2.4, 2.06, 6.39], [7.7, 3.31, 0.06], [9.02, 7.78, 2.43]], "H": [[3.92, 1.86, 0.2], [1.59, 3.88, 9.39], [3.14, 4.18, 0.53], [2.3, 2.15, 1.64], [8.68, 1.91, 1.31], [2.7, 4.1, 4.48], [3.82, 3.71, 6.23], [9.14, 8.47, 5.51], [8.7, 3.18, 9.94], [0.15, 1.92, 8.97], [1.69, 10.1, 1.56], [1.64, 2.85, 6.44], [6.75, 8.41, 1.14], [0.54, 1.77, 1.22], [9.89, 3.81, 8.89], [9.88, 4.5, 0.79], [8.74, 9.18, 7.29], [1.57, 3.59, 3.24], [9.23, 0.36, 2.44], [8.27, 3.36, 2.15], [0.72, 9.64, 10.31]], "N": [[1.34, 0.63, 4.06], [9.74, 6.73, 8.59], [10.13, 1.25, 6.36], [8.7, 3.51, 5.59], [7.72, 6.2, 6.46], [7.07, 6.05, 9.2], [4.77, 10.02, 1.96], [8.41, 5.43, 3.79], [0.12, 5.73, 5.87], [9.96, 3.94, 7.89], [1.56, 6.53, 0.4], [4.4, 6.12, 9.94], [6.39, 5.39, 1.65], [0.92, 5.85, 3.1], [2.09, 9.26, 1.98], [2.94, 6.33, 5.1], [4.93, 6.06, 7.17], [5.37, 3.77, 8.85], [3.51, 9.17, 4.41], [5.65, 6.01, 4.27], [6.34, 3.63, 4.11]], "Si": [[5.04, 1.62, 6.15], [1.28, 0.73, 7.25], [7.45, 2.57, 4.86], [2.75, 6.54, 9.49], [4.51, 0.25, 8.93], [4.85, 10.09, 3.7], [6.62, 9.91, 6.3], [6.74, 5.12, 3.37], [8.05, 7.0, 8.05], [1.95, 9.38, 3.68], [10.06, 0.49, 4.78], [7.67, 0.24, 8.77], [2.2, 6.02, 1.94], [3.76, 3.15, 8.55], [4.73, 5.81, 1.28], [6.6, 2.58, 9.11], [4.09, 9.04, 6.16], [1.23, 6.42, 4.7], [4.29, 7.1, 4.12], [3.22, 6.43, 6.82], [5.24, 2.67, 3.17], [8.81, 5.22, 5.45], [9.53, 6.08, 2.66], [6.16, 0.39, 1.15], [7.59, 5.15, 0.35], [7.77, 8.97, 3.15], [2.6, 1.75, 4.55], [0.32, 5.54, 7.6], [9.21, 2.64, 6.98], [10.18, 6.83, 0.02], [3.64, 8.83, 1.33], [5.47, 5.51, 8.73], [6.09, 6.5, 5.9]]}}, "density": {"method": "It's an input.", "g_per_cm3": 2.58}, "pressure": {"method": "The static pressure at that density, in r²SCAN+rVV10 by our DFT code.", "known_error": "It was within 1.5 GPa of VASP's in 19 films. It depends on the quench, and isn't a prediction of a deposited film's stress.", "gpa": 0.1}, "thermal_conductivity": {"method": "Calculated by the harmonic theory of Allen and Feldman, in r²SCAN+rVV10 without spin, by our plane-wave PAW DFT code. That relaxed the cell's atoms again at its volume, to 0.003 eV/Å, and found its force constants by perturbation theory, at 500 eV and the k-point (¼, ¼, ¼). They were interpolated to 4×4×4 wavevectors, with the long-ranged forces of the Born charges. A mode's diffusivity sums its couplings to the others by the heat flux, and we gave that sum's delta function a Gaussian's standard deviation of 2 meV, which is four spacings of the lower half of the modes. The modes have Bose–Einstein statistics, and the structure is frozen at every temperature. Anharmonicity, the long free paths of sound waves, any electrons' heat and a film's interfaces are left out.", "known_error": "It failed its check, and can read far too low. For 17 films of silicon nitride, silicon and carbon at room temperature, it gave a median 0.7 of the measured value, and 0.4 to 1.0 for eight in ten. It told them apart no better than one constant does. Hydrogenated silicon came out at a third of the measured value, and a bulk diamond-like carbon at under a tenth. Three carbon films read 0.8 to 1.5 at room temperature, and 0.4 to 0.9 at 100 K.", "cautions": ["Some of these results are doubtful; see the notes after them."], "at_300_k_w_per_m_k": 1.26, "along_x_y_and_z_at_300_k_w_per_m_k": [1.31, 1.0, 1.47], "by_temperature_w_per_m_k": {"100 K": 0.46, "150 K": 0.755, "200 K": 0.979, "250 K": 1.14, "300 K": 1.26, "400 K": 1.42, "500 K": 1.51, "600 K": 1.56}, "notes_on_the_results": {"cautions": ["In this cell, halving or doubling the Gaussian changes the value at 100 K by 17%."]}}, "dielectric_response": {"method": "Perturbation theory in r²SCAN+rVV10 by our DFT code, on a shifted 2×2×2 mesh, with the ions' part from the harmonic modes at Γ. One soft mode can dominate that part in a cell.", "known_error": "These weren't checked against measurements, and defect levels in a quenched cell's gap can inflate them. In 16 cells the electronic constant was a median 7% above that of a method in VASP, and the static one 11%.", "electronic_dielectric_constant": 5.98, "static_dielectric_constant": 9.66, "mean_born_charges_e": {"C": -1.14, "H": 0.06, "N": -2.69, "Si": 3.02}}, "run_times": ["r²SCAN+rVV10 relaxation, perturbation theory with a field and Allen–Feldman sums in our DFT code (114 atoms): 669 s on 16 vCPUs (AMD EPYC)."]}